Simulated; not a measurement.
{"material": "amorphous Hf₆₃Al₁₉Si₁₈ oxide", "family": "amorphous high-κ oxides", "design": {"base": "Hf", "second": "Si", "second_percent": 18, "third": "Al", "third_percent": 19, "fourth": null, "fourth_percent": 0, "nitrogen": 0}, "nominal_atomic_percent": {"Al": 6.54, "Hf": 21.69, "O": 65.58, "Si": 6.2}, "method": "One cell of this glass, which learned potentials quenched from the melt and DFT then relaxed. One cell's values scatter about the glass's. Springs kept the hot anions from pairing. So fast a quench leaves more disorder than a real glass has, and the composition may really crystallise or unmix. VASP then calculated the cells in r²SCAN+rVV10 at one k-point, without spin. A cell counts as relaxed if no force is over 0.15 eV/Å. A learned potential proposes how the ions follow a strain or a field, and directions in which it slides are pinned. That can leave one cell's modulus a fifth too high. The moduli are Voigt's averages, an upper bound. Neighbours are counted within 1.32 times the cation's usual distance to its three nearest anions, and their means are over the cations. The mean bond length averages each kind of bond's median. The formation energy is from the elements' crystals and molecules, whose runs had their own cutoff and k-meshes, with no correction. The electrons' responses are plain r²SCAN's. The spectrum is of independent electrons on a finer mesh, with the empty bands raised by HSE06's shift. Tauc's line is fitted where α is 30,000 to 200,000 per cm, and no gap is given where it ends well below the cells' lowest transitions. The index is at 633 nm, from ε∞ in a finite field, with that spectrum's dispersion.", "check_against_measurements": {"summary": "Against measurements on dense films and bulk glasses of oxides and oxynitrides, this method's mean error, and its root-mean-square error in a change, were: density 1% low and 5% (45 cases); Young's modulus 18% low and 21% (29 cases); index 1% high and 3% (34 cases); dielectric constant κ 3% low and 37% (76 cases); Tauc gap 13% low and 23% (31 cases, and 1 with no value). Over amorphous materials of all sorts, they were 1% high and 2% for 50 bond lengths, and 1% high and 13% for 53 coordination numbers. No formation energy or thermal conductivity was compared.", "properties": {"density": {"bar": "met", "least_change_taken_as_resolved": "12%"}, "Young's modulus": {"bar": "missed, with an error in a change of 21% (23% among films), against a bar of 11% and 64% for predicting no change", "least_change_taken_as_resolved": "26%"}, "refractive index": {"bar": "missed, with an error in a change of 4.1% among films, against a bar of 3.5% and 19% for predicting no change", "least_change_taken_as_resolved": "7%"}, "dielectric constant κ": {"bar": "missed, with an error in a change of 37% (45% among films), against a bar of 15% and 90% for predicting no change", "least_change_taken_as_resolved": "57%"}, "Tauc gap": {"bar": "missed, with an error in a change of 23%, against a bar of 9% and 39% for predicting no change", "least_change_taken_as_resolved": "26%"}, "mean bond length": {"bar": "missed, with an error in a change of 2.7% among films, against a bar of 2% and 22% for predicting no change", "least_change_taken_as_resolved": "4%"}, "mean coordination number": {"bar": "missed, with an error in a change of 13% (15% among films), against a bar of 10% and 69% for predicting no change", "least_change_taken_as_resolved": "17%"}}}, "atoms_in_the_cell": {"Al": 8, "Hf": 21, "O": 66, "Si": 6}, "density_g_per_cm3": 7.01, "youngs_modulus_gpa": 115.936, "mean_coordination": 5.543, "mean_bond_length_angstrom": 2.003, "formation_energy_ev_per_atom": -3.469, "static_dielectric_constant": 13.424, "refractive_index": 1.911, "tauc_gap_ev": 5.669, "bulk_modulus_gpa": 75.839, "shear_modulus_gpa": 46.553, "electronic_dielectric_constant": 3.567, "hse06_gap_between_levels_at_gamma_ev": 5.577, "failures": [], "structure_from_the_learned_potential": {"cubic_cell_side_angstrom": 10.722, "positions_angstrom": {"Al": [[2.482, 0.746, 1.7], [6.529, 5.018, 7.486], [9.138, 1.425, 0.741], [6.534, 4.374, 10.543], [6.346, 8.191, 5.474], [0.221, 3.085, 2.746], [10.636, 9.385, 1.971], [4.609, 6.169, 3.713]], "Hf": [[1.618, 2.962, 7.368], [7.774, 4.672, 2.634], [3.526, 8.345, 7.647], [4.632, 9.255, 10.664], [5.655, 1.675, 1.582], [7.668, 9.568, 1.457], [4.054, 5.875, 9.685], [1.028, 8.574, 5.346], [3.092, 3.869, 1.499], [5.374, 3.509, 4.723], [0.3, 4.517, 0.031], [8.846, 6.646, 6.565], [3.302, 1.156, 9.474], [6.747, 8.217, 8.319], [7.135, 1.223, 9.216], [4.311, 9.59, 3.644], [8.736, 10.501, 6.711], [1.4, 0.818, 4.423], [8.632, 6.803, 10.658], [9.17, 3.296, 8.462], [9.075, 2.76, 5.11]], "O": [[7.961, 8.428, 3.087], [8.166, 0.817, 5.01], [8.487, 7.21, 8.601], [9.199, 6.203, 2.078], [7.983, 8.636, 6.242], [3.018, 10.29, 0.388], [3.035, 8.255, 2.941], [5.274, 8.693, 6.804], [1.476, 7.614, 1.071], [0.777, 9.192, 9.851], [10.413, 1.825, 4.007], [7.182, 10.188, 8.171], [4.038, 0.568, 2.6], [3.885, 5.158, 4.991], [2.359, 4.983, 10.515], [6.679, 6.65, 6.653], [4.609, 3.101, 2.647], [10.566, 8.192, 3.452], [9.116, 1.638, 9.712], [1.826, 4.777, 6.611], [9.442, 8.456, 0.892], [3.365, 5.822, 2.451], [2.7, 9.934, 4.844], [4.921, 7.825, 9.156], [7.314, 3.286, 4.246], [10.7, 10.29, 5.446], [6.889, 0.728, 2.822], [3.924, 6.046, 7.6], [7.046, 3.235, 1.309], [1.668, 9.255, 7.328], [6.083, 5.534, 9.121], [7.073, 8.516, 10.446], [1.87, 2.172, 2.828], [4.025, 7.36, 0.588], [7.022, 3.218, 9.2], [2.806, 2.098, 0.501], [7.142, 5.733, 0.842], [6.039, 5.223, 3.499], [10.002, 10.156, 8.091], [0.001, 6.528, 10.105], [5.255, 1.042, 10.307], [7.449, 0.719, 0.473], [10.144, 2.781, 1.173], [10.648, 7.326, 6.334], [1.444, 0.83, 8.639], [4.739, 4.333, 0.194], [2.667, 7.308, 5.885], [10.304, 2.986, 6.701], [9.46, 0.008, 1.745], [1.135, 4.42, 1.919], [6.134, 9.854, 4.679], [5.569, 9.464, 1.707], [3.934, 10.062, 8.738], [8.334, 4.73, 7.159], [5.678, 3.871, 6.572], [5.445, 1.526, 4.943], [5.196, 7.694, 4.227], [9.58, 4.03, 3.574], [1.258, 10.412, 2.464], [2.153, 1.942, 5.786], [8.662, 6.426, 4.554], [0.434, 3.474, 9.081], [3.32, 2.762, 8.387], [8.171, 1.708, 7.372], [2.415, 7.325, 9.215], [9.063, 4.728, 10.087]], "Si": [[2.898, 7.233, 1.754], [9.139, 7.322, 3.285], [0.817, 10.073, 8.466], [3.034, 5.743, 6.268], [6.663, 0.639, 4.423], [1.158, 7.656, 10.169]]}}, "structure_relaxed_by_dft": {"cubic_cell_side_angstrom": 10.712, "positions_angstrom": {"Al": [[2.49, 0.738, 1.69], [6.528, 5.006, 7.479], [9.126, 1.423, 0.747], [6.528, 4.365, 10.535], [6.35, 8.174, 5.457], [0.214, 3.094, 2.757], [10.624, 9.376, 1.964], [4.601, 6.161, 3.705]], "Hf": [[1.615, 2.943, 7.383], [7.766, 4.673, 2.635], [3.517, 8.337, 7.63], [4.667, 9.227, 10.643], [5.64, 1.67, 1.57], [7.647, 9.57, 1.465], [4.046, 5.86, 9.667], [1.034, 8.572, 5.324], [3.085, 3.863, 1.509], [5.357, 3.505, 4.711], [0.296, 4.528, 0.046], [8.844, 6.64, 6.561], [3.312, 1.145, 9.466], [6.728, 8.212, 8.292], [7.136, 1.207, 9.196], [4.318, 9.579, 3.64], [8.741, 10.485, 6.677], [1.406, 0.83, 4.416], [8.616, 6.795, 10.636], [9.168, 3.283, 8.467], [9.056, 2.785, 5.124]], "O": [[7.96, 8.421, 3.09], [8.167, 0.836, 4.999], [8.464, 7.201, 8.592], [9.204, 6.196, 2.063], [7.984, 8.613, 6.234], [3.047, 10.283, 0.386], [3.026, 8.244, 2.949], [5.27, 8.681, 6.78], [1.469, 7.614, 1.071], [0.777, 9.198, 9.849], [10.416, 1.856, 4.034], [7.188, 10.175, 8.142], [4.032, 0.576, 2.608], [3.867, 5.146, 4.975], [2.347, 4.991, 10.52], [6.673, 6.635, 6.643], [4.602, 3.097, 2.653], [10.561, 8.186, 3.443], [9.113, 1.62, 9.706], [1.815, 4.759, 6.613], [9.411, 8.458, 0.877], [3.36, 5.813, 2.447], [2.687, 9.922, 4.844], [4.908, 7.796, 9.129], [7.303, 3.281, 4.233], [10.683, 10.289, 5.441], [6.881, 0.725, 2.813], [3.916, 6.031, 7.586], [7.032, 3.232, 1.312], [1.66, 9.248, 7.322], [6.088, 5.528, 9.116], [7.005, 8.555, 10.431], [1.867, 2.175, 2.814], [4.016, 7.353, 0.587], [7.031, 3.21, 9.192], [2.825, 2.092, 0.501], [7.133, 5.733, 0.846], [6.032, 5.219, 3.496], [9.981, 10.148, 8.086], [10.704, 6.535, 10.094], [5.265, 1.039, 10.28], [7.439, 0.721, 0.477], [10.119, 2.789, 1.184], [10.638, 7.335, 6.331], [1.449, 0.836, 8.631], [4.733, 4.323, 0.197], [2.651, 7.293, 5.874], [10.306, 2.949, 6.719], [9.449, 0.011, 1.756], [1.129, 4.426, 1.936], [6.147, 9.842, 4.676], [5.553, 9.449, 1.736], [3.946, 10.041, 8.73], [8.333, 4.708, 7.131], [5.663, 3.87, 6.564], [5.444, 1.522, 4.945], [5.195, 7.683, 4.217], [9.566, 4.04, 3.58], [1.261, 10.4, 2.45], [2.17, 1.943, 5.788], [8.653, 6.413, 4.545], [0.433, 3.471, 9.092], [3.324, 2.776, 8.404], [8.169, 1.7, 7.364], [2.414, 7.321, 9.202], [9.047, 4.731, 10.077]], "Si": [[2.891, 7.225, 1.755], [9.138, 7.31, 3.277], [0.808, 10.069, 8.456], [3.02, 5.728, 6.258], [6.666, 0.642, 4.418], [1.158, 7.657, 10.156]]}}, "run_times": ["melt and quench on the learned potential PET-MAD-S 1.6 (with VASP's single points, to correct its pressure), 6 runs (96 to 101 atoms): 3,646 to 8,245 s each on 4 vCPUs (AMD EPYC, Intel Xeon).", "r²SCAN+rVV10 relaxation in VASP, 6 runs (96 to 101 atoms): 320 to 785 s each on 16 vCPUs (AMD EPYC, Intel Xeon).", "r²SCAN response to a field in VASP, 4 runs (96 to 101 atoms): 764 to 2,063 s each on 16 vCPUs (AMD EPYC, Intel Xeon).", "r²SCAN+rVV10 force constants in VASP, 4 runs (96 to 101 atoms): 528 to 811 s each on 16 vCPUs (AMD EPYC).", "r²SCAN+rVV10 elastic constants in VASP, 6 runs (96 to 101 atoms): 749 to 1,691 s each on 16 vCPUs (AMD EPYC, Intel Xeon).", "HSE06 levels in VASP, 4 runs (96 to 101 atoms): 178 to 208 s each on 16 vCPUs (AMD EPYC, Intel Xeon).", "r²SCAN optical spectrum in VASP, 4 runs (96 to 101 atoms): 526 to 839 s each on 16 vCPUs (AMD EPYC, Intel Xeon)."]}